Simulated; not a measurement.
{"formula": "SrFe12O19", "space_group": "P6_3/mmc", "property": "magnetocrystalline anisotropy and orbital moments", "method": {"name": "r²SCAN with spin–orbit coupling, in the projected form, by second variation, without the spins' canting", "program": "dft", "known_error": "On insulators with first-row d³ or high-spin d⁵ ions in our tests, it missed the measured anisotropy by up to 0.35 meV per magnetic atom. On eight of those in the DFT code, second variation missed by up to 0.13 meV, which was half of that crystal's measured value, and gave the wrong sign for one with a tiny anisotropy. r²SCAN has no unique form for spins that can tilt. On 60 random magnets with small cells, in the DFT code but with older PAW data and coarser k-meshes, the spin–orbit part in its multicollinear form, which we trust less, differed from the projected form's by a median of 21%, and had the other sign for 6."}, "notes": ["The anisotropy field is 2K/M, the magnetic hardness is √(K/μ₀M²), and the bound on the energy product is for a coercivity as large as that field.", "The anisotropy is for 0 K, and includes the dipolar energy. We haven't tested the orbital moments against measurements.", "The remaining notes are on the crystal's structure and ground state.", "In our tests on oxides, the gap in r²SCAN with a U missed measured ones by 0.5 eV on average, and was about as often too wide as too narrow.", "r²SCAN+U can choose the wrong magnetic order, or give one to a crystal that really has none."], "caution": "Some of these results are doubtful; see the notes after them.", "values": {"anisotropy_constant_MJ_per_m3": 0.28, "anisotropy_energy_meV_per_magnetic_atom": 0.051, "easy_axis": "c", "direction_is_clear_of_the_known_error": false, "anisotropy_field_T": 1.1, "magnetic_hardness_parameter": 0.89, "bound_on_the_energy_product_kJ_per_m3": 90, "spin_magnetisation_T": 0.67, "orbital_moments_μB": {"spins along c": {"Fe1": 0.015, "Fe2": 0.018, "Fe3": 0.018, "Fe4": 0.016, "Fe5": 0.016, "O1": 0.003, "O2": 0.003}, "spins along a": {"Fe1": 0.015, "Fe2": 0.017, "Fe3": 0.019, "Fe4": 0.017, "Fe5": 0.016, "O1": 0.002, "O2": -0.001}}}, "measured": ["Measured: magnetic anisotropy constant 0.35 MJ/m³ (hexagonal).", "Measured: magnetic anisotropy constant 0.357 MJ/m³ (magnetoplumbite, 298 K).", "Measured: magnetic anisotropy constant 0.36 MJ/m³ (magnetoplumbite (M-type), 298 K).", "Measured: saturation magnetisation 0.478 T (hexagonal ferrite, 293 K).", "Measured: saturation magnetisation 0.459 T.", "Measured: saturation magnetisation 0.478 T (magnetoplumbite (M-type), 298 K)."], "structure": {"cell": {"a": 5.901, "c": 23.041}, "sites": [["Sr", "2c", "1/3", "2/3", 0.25], ["Fe", "2a", 0, 0, 0], ["Fe", "2b", 0, 0, 0.25], ["Fe", "4f", "1/3", "2/3", 0.5272], ["Fe", "4f", "1/3", "2/3", 0.6909], ["Fe", "12k", 0.1688, 0.3376, 0.1092], ["O", "4e", 0, 0, 0.1521], ["O", "4f", "1/3", "2/3", 0.0553], ["O", "6h", 0.8181, 0.6362, 0.25], ["O", "12k", 0.1569, 0.3138, 0.5526], ["O", "12k", 0.4957, 0.9914, 0.1514]], "relaxed_in": "r²SCAN+U (U = 2.5 eV on Fe)", "starting_structure": "a measured one from the Crystallography Open Database"}, "ground_state": {"method": "r²SCAN+U", "program": "dft", "energy_above_hull_meV_per_atom": 1, "magnetic_order": "ferrimagnetic"}, "notes_on_the_results": {"notes": ["In the calculated order, spins are parallel out to 3.05 Å, and opposed in all of the Fe1–Fe3 pairs at 3.46 Å and in all of the Fe4–Fe5 pairs at 3.50 Å. An element's sites are numbered as they come in the structure. The real crystal's pattern can be another.", "Spin–orbit coupling is added to the collinear state by second variation. In r²SCAN the spin moments within atomic spheres are Fe1 3.84, Fe2 3.57, Fe3 −3.58, Fe4 −3.72, Fe5 3.78, O1 0.42, O2 0.10, O3 0.04, O4 0.09, O5 0.20 μB. This calculation leaves out the U, so its moments and gap differ from the ground state's. The magnetic atoms are taken to be those of Fe1, Fe2, Fe3, Fe4 and Fe5. Without spin–orbit coupling, and on a rough k-mesh, the gap is about 1.0 eV.", "The easy axis comes out as c. Spins at right angles to it, along a, cost 0.051 meV per magnetic atom more, so K = 0.281 MJ/m³. In our tests on insulators semilocal functionals have missed by as much as this K, so which direction is easiest is in some doubt.", "In meV per magnetic atom, the energy along a less that along c is made of +0.049 from spin–orbit coupling in second variation and +0.001 from the dipolar fields between the atoms (without a sample's shape). Half the change in each element's spin–orbit energy is Sr +0.000, Fe +0.040, O +0.008. That splits what two elements cause together equally between them, and would add up to the first part if second order were exact.", "Orbital moments are means over a site's atoms, projected on orthogonalised (Löwdin) atomic orbitals, in second variation, and positive where parallel to the atom's spin.", "The dipolar part is summed over the spin density of the run without spin–orbit coupling. It leaves out each atom's field on itself, taking an atom to be all the points that lie nearest to it. With touching spheres as the atoms, it would be +0.006 meV per magnetic atom, in place of +0.001.", "In its projected form, r²SCAN sees the spin density only along the direction that is being tested, so a tilt of the spins away from that direction has no exchange field. Symmetry lets the spins cant when they lie along some of these directions. The projected form leaves out the energy of that canting, which can exceed the whole anisotropy, and reverse its sign. Second variation in the multicollinear form, which includes canting but can also give an ion a false anisotropy, above all one of spin ½, would make the whole energy along a less that along c +0.079 meV per magnetic atom, in place of +0.051.", "The finest k-mesh has 400 points, with a smearing of 0.05 eV. The directions are compared by their free energies at that smearing. The PAW data and the cutoff, of 594 eV, are the defaults of the DFT code."]}, "run_times": {"this_property": ["r²SCAN single point, 2 runs (64 atoms, spin-polarised): 16 s (16 k-points) and 37 s (50 k-points) on 16 vCPUs (Intel Xeon).", "NumPy and SciPy, dipolar sum over the spin density: 41 s on 16 vCPUs (Intel Xeon).", "r²SCAN single point with force-theorem magnetic anisotropy, continued from the converged state, 3 runs (64 atoms, 50 k-points, spin-polarised): from 2.2 min to 7.8 min (400-point k-mesh for the non-self-consistent bands) on 16 vCPUs (Intel Xeon), summing to 15 min.", "Together these used 4.5 vCPU-hours."]}}